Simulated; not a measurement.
{"formula": "PmTiSbO6", "space_group": "P-31c", "property": "effective masses", "method": {"name": "r²SCAN without spin–orbit coupling or phonons, as the bare bands' conductivity masses, averaged over each edge's carriers at 300 K", "program": "Our DFT code and BoltzTraP2 26.3.1"}, "notes": ["A carrier's mass is the harmonic mean over directions.", "The distance to the next band is the least at one k-point, among the states within 0.1 eV of the edge.", "Real 4f levels, which are left out, can lie within the gap, and then take the place of a band edge.", "Values are capped at 50 mₑ. A heavier mass is only rough, and the interpolation's noise can make it far too light.", "Coordinates of k are in the reciprocal axes of the conventional cell.", "The remaining notes are on the crystal's structure and ground state.", "Pm is calculated as trivalent, with its 4f electrons held in the core, so their moment and levels are left out. Its PAW file is pslibrary's, regenerated with an added f projector that was set by agreement with VASP.", "The gap in r²SCAN is usually too narrow, but the 4f levels that are left out, above all Pr's and Tb's, can really lie inside a wide gap, and make the real one narrower still.", "The ground state's values with spin–orbit coupling are our DFT code's without it, plus the changes that VASP finds in r²SCAN, since our DFT code can't add it with our PAW files that hold 4f electrons in the core."], "caution": "Some of these results are doubtful; see the notes after them.", "values": {"electron_mass_mₑ": 1.6, "electron_masses_by_direction_mₑ": {"in the ab plane": 1.1, "along c": "over 50"}, "electron_density_of_states_mass_mₑ": 4.0, "effective_density_of_conduction_states_at_300_K_per_cm3": 2e+20, "conduction_bottom_at": "Γ", "distance_to_the_next_conduction_band_eV": 0.0, "hole_mass_mₑ": 5.6, "hole_masses_by_direction_mₑ": {"in the ab plane": 8.0, "along c": 3.5}, "hole_density_of_states_mass_mₑ": 14, "effective_density_of_valence_states_at_300_K_per_cm3": 1.2e+21, "valence_top_at": "near k = (0.38, 0, 0)", "distance_to_the_next_valence_band_eV": 0.0}, "structure": {"cell": {"a": 5.202, "c": 10.065}, "sites": [["Pm", "2b", 0, 0, 0], ["Ti", "2c", "1/3", "2/3", 0.25], ["Sb", "2d", "2/3", "1/3", 0.25], ["O", "12i", 0.002, 0.3698, 0.1421]], "relaxed_in": "r²SCAN", "starting_structure": "a calculated one from the Alexandria database"}, "ground_state": {"method": "r²SCAN", "program": "our DFT code", "energy_above_hull_meV_per_atom": 9, "magnetic_order_without_4f_moments": "none"}, "notes_on_the_results": {"notes": ["Electrons, whose edge lies at Γ: 1.08 mₑ in the ab plane and 720 along c, with a harmonic mean of 1.62. Their density-of-states mass, with all bands and valleys, is 3.98 mₑ. Two bands meet at the edge, to within 5 meV."], "on_the_method": {"known_error": "We have no test on bands as narrow as its holes', whose masses depend strongly on the functional, and whose real carriers often hop as small polarons."}}, "run_times": {"this_property": ["Our DFT code, r²SCAN single point with band energies, 2 runs (18 atoms, 48 k-points): 3 s (bands at 1 k-point) and 6 s (bands at 35 k-points) on 4 vCPUs (AMD EPYC).", "Our DFT code, r²SCAN single point with band energies, 4 runs (18 atoms, 48 k-points): from 10 s (bands at 265 k-points) to 43 s (bands at 320 k-points) on 16 vCPUs, summing to 98 s.", "BoltzTraP2, band interpolation and Boltzmann transport (18 atoms, 10 bands, 477 irreducible k-points): 7 s on 4 vCPUs (Intel Xeon).", "Together these used 27 vCPU-minutes."]}}